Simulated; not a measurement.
{"formula": "NiTiF6", "space_group": "R-3", "property": "infrared spectrum", "method": {"name": "r²SCAN+U (U = 2.4 eV on Ni and 1.4 eV on Ti), from the harmonic vibrations at Γ and the Born charges, with those charges from Berry phases, and with the electronic permittivity in HSE06", "program": "dft", "known_error": "In our tests of r²SCAN on 200 measured infrared and Raman lines of 41 crystals, half of the frequencies were within 1.6% and nine in ten within 7%, soft ones worst, but no intensity was compared with a measurement; none of those tests was on a magnet."}, "notes": ["In our tests HSE06's electronic permittivity was 5% below the measured one in MnO, and 7 to 25% below PBEsol+U's in four oxides.", "By symmetry, the optical modes are 3Ag + 3Eg, seen in Raman spectra alone; and 4Au + 4Eu, seen in infrared spectra alone.", "Only a few kinds of bond are examined in naming a mode's motion, so it may also stretch others.", "The magnetic order has less symmetry than the atoms, and the modes are averaged over its domains, so any splitting that it causes is left out.", "The lines are at their harmonic, transverse frequencies. Stability away from Γ wasn't calculated. Intensities are areas, averaged over directions and for a mole of the formula as it's written. A relative one has the largest as 100, and is null where symmetry forbids the line. Brackets give the direction of the field that is absorbed. Only the main shares of the kinetic energy are given.", "The remaining notes are on the crystal's structure and ground state.", "In our tests on five chlorides and bromides, the gap in r²SCAN with a U was up to 1.5 eV too narrow. We have tested no fluoride, whose gap may be several eV too narrow.", "r²SCAN+U can choose the wrong magnetic order, or give one to a crystal that really has none."], "structure": {"cell": {"a": 5.098, "c": 13.456}, "sites": [["Ni", "3a", 0, 0, 0], ["Ti", "3b", 0, 0, 0.5], ["F", "18f", 0.0115, 0.3948, 0.2472]], "relaxed_in": "r²SCAN+U (U = 2.4 eV on Ni and 1.4 eV on Ti)", "starting_structure": "a calculated one, made by putting other elements into a structure from the Materials Project or the Crystallography Open Database and relaxing it with the learned potential PET-OMat"}, "values": {"infrared_active_lines": 8, "strongest_line_cm-1": 543, "its_intensity_km_per_mol": 1901, "total_intensity_km_per_mol": 3770, "highest_polar_longitudinal_frequency_cm-1": 730, "lines": [{"frequency_cm-1": 114, "symmetry": "Eg", "relative_intensity": null, "raman_active": true, "kinetic_energy": "F 100%"}, {"frequency_cm-1": 173, "symmetry": "Eu (⊥ c)", "relative_intensity": 1, "raman_active": false, "kinetic_energy": "F 95%"}, {"frequency_cm-1": 191, "symmetry": "Au (∥ c)", "relative_intensity": 3, "raman_active": false, "kinetic_energy": "F 75%, Ni 24%"}, {"frequency_cm-1": 194, "symmetry": "Ag", "relative_intensity": null, "raman_active": true, "kinetic_energy": "F 100%"}, {"frequency_cm-1": 225, "symmetry": "Eu (⊥ c)", "relative_intensity": 18, "raman_active": false, "kinetic_energy": "F 46%, Ni 38%, Ti 16%"}, {"frequency_cm-1": 239, "symmetry": "Au (∥ c)", "relative_intensity": 11, "raman_active": false, "kinetic_energy": "F 74%"}, {"frequency_cm-1": 288, "symmetry": "Ag", "relative_intensity": null, "raman_active": true, "kinetic_energy": "F 100%"}, {"frequency_cm-1": 306, "symmetry": "Eg", "relative_intensity": null, "raman_active": true, "kinetic_energy": "F 100%"}, {"frequency_cm-1": 356, "symmetry": "Au (∥ c)", "relative_intensity": 0, "raman_active": false, "kinetic_energy": "F 37%, Ni 35%, Ti 28%", "motion": "stretches Ni–F"}, {"frequency_cm-1": 359, "symmetry": "Eu (⊥ c)", "relative_intensity": 10, "raman_active": false, "kinetic_energy": "F 40%, Ti 30%, Ni 30%", "motion": "stretches Ni–F"}, {"frequency_cm-1": 484, "symmetry": "Eg", "relative_intensity": null, "raman_active": true, "kinetic_energy": "F 100%", "motion": "stretches Ti–F and Ni–F"}, {"frequency_cm-1": 543, "symmetry": "Eu (⊥ c)", "relative_intensity": 100, "raman_active": false, "kinetic_energy": "F 67%, Ti 33%", "motion": "stretches Ti–F"}, {"frequency_cm-1": 547, "symmetry": "Au (∥ c)", "relative_intensity": 55, "raman_active": false, "kinetic_energy": "F 63%, Ti 37%", "motion": "stretches Ti–F"}, {"frequency_cm-1": 655, "symmetry": "Ag", "relative_intensity": null, "raman_active": true, "kinetic_energy": "F 100%", "motion": "stretches Ti–F and Ni–F"}]}, "ground_state": {"method": "r²SCAN+U", "program": "dft", "energy_above_hull_meV_per_atom": 0, "magnetic_order": "antiferromagnetic"}, "notes_on_the_results": {"notes": ["The Born charges, as means over directions and each element's atoms, are 2.46 for Ni, 4.83 for Ti and −1.22 for F. A line's dipole needn't follow from the mean Born charges, since their principal values run from −2.42 to −0.58 for F."]}, "run_times": {"this_property": ["r²SCAN+U finite-difference Γ-point phonons with their ground state (16 atoms, 60 k-points, spin-polarised): 6.2 min on 16 vCPUs (AMD EPYC).", "r²SCAN+U single point with Berry-phase polarisation, 25 runs (16 atoms, 75 k-points, spin-polarised): 10 to 25 s each on 16 vCPUs (AMD EPYC), summing to 7.8 min.", "HSE06 single point (16 atoms, 18 k-points, spin-polarised): 21 s on 16 vCPUs (AMD EPYC).", "HSE06 DFPT permittivity and Born charges with their ground state (16 atoms, 18 k-points, further k-points of its own for the field's response, spin-polarised): 3.3 min on 16 vCPUs (AMD EPYC).", "Together these used 4.7 vCPU-hours."]}}